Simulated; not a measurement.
{"formula": "Mg6CoIn2", "space_group": "P-62m", "property": "magnetic ground state among collinear orders", "method": {"name": "r²SCAN", "program": "dft", "known_error": "On metals of V to Ni other than oxides and halides in our tests, it told rightly whether a magnet has a net moment or is an antiferromagnet in 82 of 96, made strong magnets' net moments 14% too large on average, and gave moments to 13 of 22 that have no magnetic order. Its competing phases and elements may have used any of our builds. Put on one zero, their energies agreed within 0.13 meV per atom in nine of ten, but about one magnetic run in fifty ended in another state."}, "notes": ["The moments are spins alone, and a site's is that within a sphere whose radius is about 0.4 of its atom's shortest bond.", "r²SCAN puts the magnetic metals Cr, Fe and Co too low in energy beside many of their compounds, so one that has been made can seem unstable, most of all where that element is among its competing phases.", "Plain r²SCAN's moments in the antiferromagnetic metals that we tested were about right where the measured ones are large, but 1 to 2 μB too high where those are about 2 μB or less. Plain r²SCAN also gives moments, small or large, to many metals that have no magnetic order."], "caution": "Some of these results are doubtful; see the notes after them.", "values": {"magnetic_order": "antiferromagnetic", "kind_of_order_is_decided_in_this_method": true, "net_moment_μB_per_formula_unit": 0.0, "site_moments_μB": {"Co": [1.3, -1.3]}, "list_of_orders": [{"order": "the ground state's order (spins opposed in all of the Co–Co pairs at 3.31 Å and 2/3 at 8.06 Å)", "energy_meV_per_magnetic_atom": -85}, {"order": "spins opposed in all of the Co–Co pairs at 3.31 Å and none at 8.06 Å", "energy_meV_per_magnetic_atom": -80}, {"order": "spins opposed in half of the Co–Co pairs at 3.31 Å and 2/3 at 8.06 Å", "energy_meV_per_magnetic_atom": -43}, {"order": "spins opposed in half of the Co–Co pairs at 3.31 Å and none at 8.06 Å", "energy_meV_per_magnetic_atom": -35}, {"order": "parallel spins", "energy_meV_per_magnetic_atom": 0}]}, "structure": {"cell": {"a": 8.095, "c": 3.281}, "sites": [["Mg", "3f", 0.3577, 0, 0], ["Mg", "3g", 0.7451, 0, 0.5], ["Co", "1a", 0, 0, 0], ["In", "2d", "1/3", "2/3", 0.5]], "relaxed_in": "r²SCAN", "starting_structure": "a guess, made by putting other elements into a known structure and scaling its cell"}, "ground_state": {"method": "r²SCAN", "program": "dft", "energy_above_hull_meV_per_atom": 74}, "notes_on_the_results": {"notes": ["By their coarse meshes of k-points, the list's energies can be several meV off.", "Spins are opposed in all of the Co–Co pairs at 3.28 Å. The spins form alternating (101) layers, 3.0 Å apart.", "This is the lowest state found from seven collinear starts. The list's distances and energies, per Co, are from rougher runs with fewer k-points, on the structure to which parallel spins first relaxed. With the two compared states relaxed and with the full k-points, this state lies 82 meV per Co below parallel spins. The list leaves out further states, from +4.1 up.", "Parallel spins gain 15.0 meV per Co by a distortion that changes the crystal's symmetry, to which an opposed order led, and the comparison allows for that."]}}